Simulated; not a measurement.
{"formula": "Ca3N2", "space_group": "R-3c", "property": "point defect", "of": {"defect": "N vacancy"}, "method": {"name": "HSE06 supercell at one k-point, with the atoms held where r²SCAN left them after a search in PBEsol, and corrected for its size", "program": "VASP 6.6.1, with our DFT code for the band gap and the permittivities, and pydefect 0.10.1 for the correction", "known_error": "Seven anion vacancies' levels were 0.5 eV from measured ones on average."}, "notes": ["Charges from +3 to +1 were calculated, in a supercell of 60 atoms whose images lie 10.9 Å apart. There, at one mean-value k-point, away from Γ, VASP relaxed five defect structures with PBEsol, and then, with r²SCAN, the best at each charge that the defect held. A relaxation stops, often at its first step in the second functional, once it is predicted to gain under 4 meV more in the first or 8 meV in the second, and that gain is counted. One that runs out of steps may have up to 50 meV left. The size correction (after Kumagai and Oba) uses a static permittivity of 13 to 20 by axis.", "A shallow level's depth isn't the hybrid's own, since the model takes its mass and permittivity from the study in r²SCAN.", "The remaining notes are on the crystal's structure and ground state.", "A real form can lie above another if it is made at high pressure or temperature. DFT can also misrank two forms, as r²SCAN puts rutile above anatase, and hcp Co above bcc.", "The gap in r²SCAN is typically 20 to 30% too narrow, by our tests."], "caution": "Some of these results are doubtful; see the notes after them.", "values": {"host_band_gap_eV": 1.72, "stable_charges": [2, 1, 0], "further_charges_may_be_stable": true, "transition_levels": [{"charges": "+2/+1", "above_valence_band_eV": 0.79, "below_conduction_band_eV": 0.92}, {"charges": "+1/0", "above_valence_band_eV": 1.7, "below_conduction_band_eV": 0.02, "kind": "shallow donor"}]}, "structure": {"cell": {"a": 6.162, "c": 16.507}, "sites": [["Ca", "18e", 0.2991, 0, 0.25], ["N", "12c", 0, 0, 0.1461]], "relaxed_in": "r²SCAN", "starting_structure": "a calculated one from the Materials Project"}, "ground_state": {"method": "r²SCAN", "program": "our DFT code", "energy_above_hull_meV_per_atom": 17, "magnetic_order": "none"}, "notes_on_the_results": {"notes": ["VASP then ran HSE06 on two of the defect's structures and on the perfect cell, with the atoms held. Those are the states that were stable in r²SCAN or might become so, and the hybrid hasn't tested any other charge. The valence-band top is the perfect cell's highest level, moved by r²SCAN's step from its k-point to the true top, and the gap of 1.7 eV is HSE06's by our DFT code.", "As the Fermi level rises through the gap, the defect's charge goes from +2 to +1, then 0. (+2/+1) lies 0.79 eV above the valence-band top and 0.92 eV below the conduction-band bottom. (+1/0) is shallow: no supercell had that charge, and a hydrogen-like model with a calculated band mass of 0.3 free-electron masses binds it by roughly 0.018 eV. No negative state was found to be stable in the gap.", "Counting from the valence-band top, the study from r²SCAN's energies, in the same gap, has (+2/+1) at 0.95 eV; (+1/0) shallow, about 0.018 eV from the conduction-band bottom by a hydrogen-like model.", "At a charge of +2, with one unpaired electron, its 6 nearest Ca (at first 2.40 to 2.52 Å away) move about 0.15 Å outwards. At a charge of +1, its 6 nearest Ca (at first 2.40 to 2.52 Å away) move about 0.15 Å outwards.", "No run was made at a charge of 0, so a deeper state there isn't ruled out. No run was made at a negative charge, since the search stops where PBEsol shows no level of the defect's own for more electrons, so such a state isn't ruled out.", "The remaining notes are on the crystal's structure and ground state.", "The crystal lies 17 meV per atom above another structure of this formula, one from the Materials Project in space group Ia-3."]}, "run_times": {"this_property": ["Our DFT code, r²SCAN single point (10 atoms, 4×4×4 k-mesh): 5 s on 4 vCPUs (Intel Xeon 6975P-C).", "Our DFT code, HSE06 single point with band energies (10 atoms, 108 k-points, bands at 1 k-point): 48 s on 16 vCPUs (Intel Xeon).", "Our DFT code, r²SCAN single point with band energies (10 atoms, 100 k-points, bands at 4 k-points): 6 s on 4 vCPUs (Intel Xeon).", "Our DFT code, r²SCAN DFPT Γ-point phonons, permittivity and Born charges with their ground state (10 atoms, 5×5×5 k-mesh, further k-points of its own for the field's response): 27 s on 16 vCPUs (AMD EPYC).", "pydefect, finite-size charge corrections, 10 runs: 2 to 3 s each on 4 vCPUs, summing to 21 s.", "Its runs, timed or not, include those on the perfect crystal, and the semilocal search for the defect's structures."]}}